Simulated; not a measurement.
{"formula": "Fe3Al", "space_group": "Fm-3m", "property": "the elastic constants, and the bulk, shear and Young's moduli, in a hybrid", "method": {"name": "small strains in a hybrid, starting from the crystal as relaxed in B3LYP", "program": "dft", "run_in": "B3LYP", "in_general": "The crystal is strained slightly along each independent direction, in the hybrid that relaxed it and its own magnetic order. Each cell's atoms are relaxed on a coarse k-mesh, and r²SCAN's change of stress on a fine one corrects for that, except in a magnetic or correlated insulator, or where a strain nearly closes r²SCAN's gap. The moduli are Hill's means at 0 K. The DFT code relaxes the crystal and each strained cell's atoms, and gives the stresses. Our own scripts combine them and fit the constants.", "caveats": ["Those differ slightly, which adds to the error of any difference between the runs, and can by itself fail a check."]}, "caution": "Some of these results are doubtful; see the notes after them.", "structure": {"cell": {"a": 5.901}, "sites": [["Fe", "4a", 0, 0, 0], ["Fe", "8c", 0.25, 0.25, 0.25], ["Al", "4b", 0.5, 0.5, 0.5]], "relaxed_in": "B3LYP", "starting_structure": "a calculated one from the Materials Project"}, "values": {"bulk_modulus_in_GPa": null, "shear_modulus_in_GPa": null, "Young's_modulus_in_GPa": null}, "notes_on_the_results": {"notes": ["There are no reliable elastic constants in B3LYP. A strained cell lies 11.7 meV per atom lower than it would if its stress were linear in the strain, so the stresses give no reliable elastic constants. That can happen where a strain lets an open shell's orbitals or spins settle into another state, or where the crystal is near an instability.", "A linear fit to the stresses all the same gives, in GPa, C₁₁ = −135, C₁₂ = 248, C₄₄ = 27.1 (atoms relaxed under strains of about 2%). By those the crystal would be mechanically unstable. These numbers may be far off, and don't count as results."]}, "run_times": {"this_calculation": ["r²SCAN relaxation in a fixed cell for the elastic constants, 3 runs (4 atoms, 18×18×18 k-mesh, spin-polarised): from 14 s (1 step) to 1.9 min (3 steps) on 16 vCPUs, summing to 3.1 min.", "B3LYP relaxation in a fixed cell for the elastic constants, 3 runs (4 atoms, 432 k-points, spin-polarised): from 33 s (1 step) to 5.7 min (4 steps) on 16 vCPUs, summing to 9.1 min.", "r²SCAN single point for the elastic constants, 5 runs (4 atoms, spin-polarised): from 4 s (432 k-points) to 9 s (9×9×9 k-mesh) on 4 vCPUs, summing to 34 s.", "r²SCAN single point for the elastic constants (4 atoms, 18×18×18 k-mesh, spin-polarised): 23 s on 4 vCPUs (AMD EPYC).", "r²SCAN single point for the elastic constants, 2 runs (4 atoms, 18×18×18 k-mesh, spin-polarised): 28 to 37 s each on 16 vCPUs (AMD EPYC).", "B3LYP single point for the elastic constants, 2 runs (4 atoms, 9×9×9 k-mesh, spin-polarised): 2.2 to 2.7 min each on 16 vCPUs (AMD EPYC).", "Together these used 4.9 vCPU-hours."]}}